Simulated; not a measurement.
{"material": "amorphous Ge₁₀Se₈₀Te₁₀", "nominal_atomic_percent": {"Ge": 10.0, "Se": 80.0, "Te": 10.0}, "how_its_cells_were_made": "A learned potential (a NEP) cooled 6 melts of about 100 atoms (starting temperature 1200 K) at 0.7 K/ps, under 0.3 GPa, and another, PET-MAD, annealed them. VASP, in r²SCAN+rVV10 without spin, then relaxed each glass's atoms and volume at 0 K. The melts were cooled under a load, which was chosen to bring six trial glasses near their measured densities. So fast a quench leaves more disorder than a real glass has, and the composition may really crystallise or unmix.", "cell": "Number 3 of 6. One cell's values scatter about the glass's.", "atoms_in_the_cell": {"Ge": 10, "Se": 80, "Te": 10}, "structure": {"method": "A learned potential's quench, last relaxed in r²SCAN+rVV10 by our DFT code.", "cubic_cell_side_angstrom": 14.699, "positions_angstrom": {"Ge": [[13.41, 9.58, 7.25], [7.72, 6.97, 8.87], [7.71, 6.77, 5.49], [1.33, 8.06, 5.55], [6.19, 11.66, 4.78], [10.63, 0.7, 8.77], [11.36, 13.31, 11.28], [10.48, 8.66, 6.78], [4.16, 6.37, 4.1], [7.35, 12.15, 1.49]], "Se": [[13.38, 3.29, 11.61], [4.35, 6.99, 10.1], [1.68, 8.8, 8.93], [7.66, 13.48, 14.3], [10.14, 14.45, 1.53], [14.38, 3.3, 8.36], [9.89, 2.08, 10.58], [2.93, 5.77, 2.13], [6.09, 7.6, 0.51], [0.93, 5.86, 13.76], [11.44, 10.85, 6.96], [8.96, 13.73, 8.57], [11.66, 0.16, 13.12], [6.36, 9.68, 3.48], [10.48, 10.88, 13.55], [6.11, 7.28, 7.14], [3.98, 12.52, 14.17], [2.99, 12.88, 3.34], [1.68, 4.01, 5.37], [6.88, 2.96, 4.88], [5.05, 8.63, 13.37], [3.86, 11.91, 5.3], [3.72, 11.21, 10.99], [13.24, 3.16, 2.6], [1.35, 7.96, 12.75], [8.43, 4.73, 8.5], [5.33, 10.85, 1.66], [7.2, 5.66, 14.44], [4.16, 1.32, 4.49], [5.25, 10.38, 7.86], [6.56, 7.1, 10.94], [12.19, 11.17, 11.76], [7.61, 1.46, 6.63], [5.81, 1.06, 11.02], [3.89, 4.76, 5.83], [9.37, 8.65, 8.88], [2.85, 9.1, 14.14], [9.84, 4.54, 3.01], [0.43, 10.26, 5.78], [9.44, 6.38, 14.23], [3.69, 3.75, 13.31], [9.64, 7.35, 12.09], [12.69, 3.51, 13.86], [8.02, 2.25, 13.62], [2.2, 0.04, 11.59], [14.24, 9.62, 9.49], [4.3, 4.7, 9.49], [5.71, 0.27, 7.31], [5.41, 12.25, 12.38], [3.54, 8.56, 4.78], [11.02, 1.97, 6.8], [10.76, 11.13, 2.76], [7.18, 11.34, 6.93], [8.97, 13.38, 10.9], [9.36, 5.26, 6.41], [11.89, 4.26, 4.15], [14.66, 6.94, 3.93], [12.02, 13.49, 0.3], [13.32, 9.27, 0.9], [12.5, 7.4, 6.81], [11.95, 9.15, 2.84], [14.66, 0.01, 12.14], [9.02, 10.4, 1.29], [7.39, 13.34, 3.58], [1.28, 6.88, 7.65], [4.62, 1.45, 9.02], [8.44, 2.64, 3.16], [12.56, 14.21, 9.44], [3.96, 12.11, 8.87], [1.63, 2.86, 14.13], [2.14, 0.1, 4.42], [5.21, 3.5, 1.28], [1.62, 2.59, 7.25], [6.5, 6.13, 3.53], [1.35, 7.52, 2.13], [11.21, 0.07, 3.63], [9.12, 8.57, 4.82], [13.35, 0.89, 3.34], [1.2, 14.13, 0.71], [13.34, 1.84, 6.7]], "Te": [[2.5, 3.72, 11.0], [6.61, 3.41, 11.85], [0.48, 10.83, 1.58], [0.09, 12.55, 13.73], [3.22, 2.29, 2.25], [6.46, 1.08, 0.6], [3.17, 0.46, 14.07], [11.4, 4.08, 10.22], [13.11, 5.96, 14.39], [8.61, 9.68, 12.32]]}}, "density": {"method": "The volume that VASP's r²SCAN+rVV10 gave after the learned potential's quench.", "known_error": "It was about 4% under the measured density in 32 chalcogenide glasses and films.", "g_per_cm3": 4.35}, "thermal_conductivity": {"method": "Calculated by the harmonic theory of Allen and Feldman, in r²SCAN+rVV10 without spin, by our plane-wave PAW DFT code. That relaxed the cell's atoms again at its volume, to 0.003 eV/Å, and found its force constants by perturbation theory, at 300 eV and Γ. They were interpolated to 4×4×4 wavevectors. The long-ranged forces of the Born charges are left out in this cell, where the filled and empty levels at that k-point, which may be a defect's, lie within 0.5 eV, and the levels there are smeared by 0.05 eV. A mode's diffusivity sums its couplings to the others by the heat flux, and we gave that sum's delta function a Gaussian's standard deviation of 0.35 meV, which is four spacings of the lower half of the modes. The modes have Bose–Einstein statistics, and the structure is frozen at every temperature. Anharmonicity, the long free paths of sound waves, any electrons' heat and a film's interfaces are left out.", "known_error": "It usually reads low, and it failed its check on changes. For about 35 chalcogenide glasses and films at room temperature, it gave a median of about 0.75 of the measured value, and 0.6 to 1.15 for eight in ten. Most bulk selenides read about 0.7, as did Ge₂Sb₂Te₅, the best-measured film, while one laboratory's films and two Te-rich glasses mostly read high. It followed the changes among bulk Ge–Ga–Se glasses, but among like tellurides it did worse than assuming none. Other temperatures are unchecked, and many such glasses soften or crystallise below 600 K.", "at_300_k_w_per_m_k": 0.125, "along_x_y_and_z_at_300_k_w_per_m_k": [0.143, 0.104, 0.127], "by_temperature_w_per_m_k": {"100 K": 0.116, "150 K": 0.121, "200 K": 0.123, "250 K": 0.124, "300 K": 0.125, "400 K": 0.125, "500 K": 0.126, "600 K": 0.126}}, "run_times": ["r²SCAN+rVV10 relaxation, perturbation theory and Allen–Feldman sums in our DFT code (100 atoms): 1,153 s on 16 vCPUs (AMD EPYC)."]}